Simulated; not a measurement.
{"formula": "K2ZnP2O7", "space_group": "P4_2/mnm", "property": "orbital make-up of the electronic states", "method": {"name": "r²SCAN, with Löwdin's projections of the states", "program": "our DFT code", "known_error": "In our tests on 61 crystals, our DFT code and VASP agreed within 0.05 eV on a centre and 1 point on a share nine times in ten, but another choice of orbitals often changes a share by 10 to 60% of itself, and typically moves a centre by 0.1 eV, or by 0.3 for an early metal's d and 0.7 for a metal's p."}, "notes": ["Our DFT code projects the states on free atoms' orbitals, made orthogonal by Löwdin's method, and our own script averages over energy, so counts and shares are approximate.", "A shell's centre is the mean energy of the middle 80% of its filled states, over all its element's atoms, and its marks are the means around their 10% and 90% points. Its count includes its share of the bonds, so a formally empty shell has one too.", "What a shell has below the lowest energy that is counted, as in the 2s bands of N, O and F, is left out, so its count can be short.", "In our tests against measurement (in arXiv:1505.05245 and arXiv:2007.11150), r²SCAN put the d states of Zn and Cd 1.6 to 3.2 eV too high.", "Energies are from the valence-band top, and states are counted down to −12 eV, or −17 for K 3p and Zn 3d. A shell may have gaps between its marks, so its centre is a mean and needn't be a level. Weight in a distant band can pull a mark far out, and the centre too.", "The shares of the highest filled and the lowest empty state are means over any states that are degenerate with them. Those within 0.3 eV can differ, since a flatter band nearby can outweigh that state.", "The remaining notes are on the crystal's structure and ground state.", "The gap in r²SCAN is typically 20 to 30% too narrow, by our tests."], "caution": "Some of these results are doubtful; see the notes after them.", "structure": {"cell": {"a": 7.861, "c": 11.32}, "sites": [["K", "4f", 0.1493, 0.1493, 0], ["K", "4g", 0.3154, 0.6846, 0], ["Zn", "4d", 0, 0.5, 0.25], ["P", "8j", 0.3629, 0.3629, 0.217], ["O", "4e", 0, 0, 0.3337], ["O", "8j", 0.3638, 0.3638, 0.349], ["O", "16k", 0.0789, 0.6963, 0.3413]], "relaxed_in": "r²SCAN", "starting_structure": "a measured one from the Crystallography Open Database"}, "values": {"filled_shells": {"K 3p": {"electrons_per_atom": 6.0, "centre_eV": -10.93, "lower_mark_eV": -11.1, "upper_mark_eV": -10.7}, "Zn 3d": {"electrons_per_atom": 9.9, "centre_eV": -3.91, "lower_mark_eV": -5.4, "upper_mark_eV": -1.8}, "P 3p": {"electrons_per_atom": 1.1, "centre_eV": -5.02, "lower_mark_eV": -8.8, "upper_mark_eV": -2.2}, "O 2p": {"electrons_per_atom": 5.1, "centre_eV": -2.71, "lower_mark_eV": -6.4, "upper_mark_eV": -0.5}}, "shares_within_0.3_eV_of_the_valence_band_top_percent": {"O 2p": 90, "Zn 3d": 9, "the rest": 2}, "shares_within_0.3_eV_of_the_conduction_band_bottom_percent": {"O 2p": 4, "P 3p": 1, "the rest": 95}, "shares_of_the_highest_filled_state_percent": {"O 2p": 90, "Zn 3d": 9, "the rest": 1}, "shares_of_the_lowest_empty_state_percent": {"O 2p": 2, "P 3p": 1, "the rest": 97}}, "ground_state": {"method": "r²SCAN", "program": "our DFT code", "energy_above_hull_meV_per_atom": 0, "magnetic_order": "none"}, "notes_on_the_results": {"notes": ["The highest energy at which K 3p holds most of the states is −10.68 eV, and the next band begins 0.70 eV above that.", "The rest of the states lies in shells that aren't named, such as most elements' outer s, or in no orbital, as between the atoms. At the conduction-band bottom it is so large that the named shells are a poor description. Most metals' empty p shells aren't projected on, so their neighbours' counts and shares take in part of that weight."]}, "run_times": {"this_property": ["Our DFT code, r²SCAN single point with density of states (48 atoms, 48 k-points, 245-point k-mesh for the density of states): 67 s on 16 vCPUs (AMD EPYC)."]}}